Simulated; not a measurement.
{"formula": "Al2AsP", "space_group": "P-4m2", "property": "point defect", "of": {"defect": "O on As's site"}, "method": {"name": "HSE06 supercell at one k-point, with the atoms held where r²SCAN left them after a search in PBEsol, and corrected for its size", "program": "VASP 6.6.1, with our DFT code for the band gap and the permittivities, and pydefect 0.10.1 for the correction"}, "notes": ["Charges from +1 to −1 were calculated, in a supercell of 48 atoms whose images lie 10.4 Å apart. There, at one mean-value k-point, away from Γ, VASP relaxed ten defect structures with PBEsol, and then, with r²SCAN, the best at each charge that the defect held. A relaxation stops, often at its first step in the second functional, once it is predicted to gain under 4 meV more in the first or 8 meV in the second, and that gain is counted. One that runs out of steps may have up to 50 meV left. The size correction (after Kumagai and Oba) uses a static permittivity of 9.8 to 9.9 by axis.", "Only the nearest neighbours are listed, so longer bonds may be left out.", "The remaining notes are on the crystal's structure and ground state.", "The gap in r²SCAN is typically 20 to 30% too narrow, by our tests."], "caution": "Some of these results are doubtful; see the notes after them.", "structure": {"cell": {"a": 3.943, "c": 5.578}, "sites": [["Al", "2g", 0, 0.5, 0.2581], ["As", "1a", 0, 0, 0], ["P", "1c", 0.5, 0.5, 0.5]], "relaxed_in": "r²SCAN", "starting_structure": "a calculated one, made by putting other elements into a structure from the Materials Project or the Crystallography Open Database and relaxing it with the learned potential PET-OMat"}, "values": {"host_band_gap_eV": 1.92, "stable_charges": [1, -1], "further_charges_may_be_stable": true, "transition_levels": [{"charges": "+1/-1", "above_valence_band_eV": 1.57, "below_conduction_band_eV": 0.34}]}, "ground_state": {"method": "r²SCAN", "program": "our DFT code", "energy_above_hull_meV_per_atom": 7, "magnetic_order": "none"}, "notes_on_the_results": {"notes": ["VASP then ran HSE06 on four of the defect's structures and on the perfect cell, with the atoms held. Those are the states that were stable in r²SCAN or might become so, and the hybrid hasn't tested any other charge. The valence-band top is the perfect cell's highest level, moved by r²SCAN's step from its k-point to the true top, and the gap of 1.9 eV is HSE06's by our DFT code.", "As the Fermi level rises through the gap, the defect's charge goes from +1 to −1. (+1/−1) lies 1.57 eV above the valence-band top and 0.34 eV below the conduction-band bottom. It takes more than one electron at once, but there the charge 0 lies 0.03 eV higher, so near that a negative U isn't shown.", "Counting from the valence-band top, the study from r²SCAN's energies, in the same gap, has (+1/0) at 1.42 eV; (0/−1) unsettled at 1.71 eV. That study's energy at a charge of 0 isn't plain r²SCAN's, whose self-interaction tends to spread a carrier. The trapped electron's energy is taken from its orbital, as calculated in the same structure without that carrier. Not all of that study's levels are settled.", "At a charge of +1, it has 3 Al at 1.93 Å, where As had 4 Al at 2.44 Å (of which 1 Al is now 3.50 Å away), and lies 0.6 Å off the site. At a charge of −1, it has 3 Al at 1.84 to 2.04 Å, where As had 4 Al at 2.44 Å (of which 1 Al is now 3.12 Å away), and lies 0.9 Å off the site, and one Al atom has moved 0.9 Å towards the defect's site.", "With self-interaction taken out, the study in r²SCAN traps an electron 0.50 eV from the conduction-band bottom, at a charge of 0. Methods can differ by half an eV or more on such a carrier, even on one structure.", "Another form of this crystal is 3 meV per atom lower, so this one may be unstable to a distortion that this supercell can't hold."], "on_the_method": {"known_error": "Twenty donors' levels were 0.13 eV from measured ones on average, but the eight deeper than 0.1 eV were 0.3 off and the worst 1.2."}}, "run_times": {"this_property": ["Our DFT code, r²SCAN single point (4 atoms, 96 k-points): 5 s on 4 vCPUs (AMD EPYC).", "Our DFT code, HSE06 single point (4 atoms, 108 k-points): 10 s on 16 vCPUs (AMD EPYC).", "Our DFT code, r²SCAN single point with band energies (4 atoms, 216 k-points, bands at 4 k-points): 6 s on 4 vCPUs (AMD EPYC).", "Our DFT code, r²SCAN DFPT Γ-point phonons, permittivity and Born charges with their ground state (4 atoms, 245 k-points, 700-point k-mesh for the density and further k-points of its own for the field's response): 57 s on 4 vCPUs (AMD EPYC).", "pydefect, finite-size charge corrections, 13 runs: 2 to 3 s each on 4 vCPUs, summing to 30 s.", "Its runs, timed or not, include those on the perfect crystal, and the semilocal search for the defect's structures."]}}